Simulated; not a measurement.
{"formula": "MoAl3", "space_group": "C2/m", "property": "electric field gradients and quadrupole couplings", "method": {"name": "r²SCAN", "program": "our DFT code", "known_error": "In our tests on 74 crystals, 83 quadrupole couplings of various elements lay typically 10% from the measured ones, and within 25% four times in five, though small ones can be far off."}, "notes": ["The gradients are for atoms at rest. Vzz is the tensor's principal value of largest size. A coupling is the size of eQVzz/h, for the isotope's tabulated quadrupole moment Q (Stone, IAEA, INDC(NDS)-0833, 2021). A site's number counts its element's sites in the structure's order.", "The remaining notes are on the crystal's structure and ground state.", "A measured crystal that otherwise matches it is reported with a distortion to a lower symmetry, which the calculated one lacks."], "caution": "Some of these results are doubtful; see the notes after them.", "values": {"sites": {"Mo1": {"Vzz_1e21_V_per_m2": -6.19, "asymmetry": 0.67, "isotope": "95Mo", "quadrupole_coupling_size_MHz": 3.29, "highest_NQR_line_MHz": 0.919}, "Mo2": {"Vzz_1e21_V_per_m2": -9.57, "asymmetry": 0.74, "isotope": "95Mo", "quadrupole_coupling_size_MHz": 5.09, "highest_NQR_line_MHz": 1.41}, "Al1": {"Vzz_1e21_V_per_m2": -2.92, "asymmetry": 0.93, "Vzz_axis": "at 75° to its shortest bond (to Al)", "isotope": "27Al", "quadrupole_coupling_size_MHz": 10.3, "highest_NQR_line_MHz": 2.77}, "Al2": {"Vzz_1e21_V_per_m2": -1.69, "asymmetry": 0.14, "Vzz_axis": "at 86° to its shortest bond (to Al)", "isotope": "27Al", "quadrupole_coupling_size_MHz": 5.98, "highest_NQR_line_MHz": 1.79}, "Al3": {"Vzz_1e21_V_per_m2": -1.53, "asymmetry": 0.19, "Vzz_axis": "at 87° to its shortest bond (to Al)", "isotope": "27Al", "quadrupole_coupling_size_MHz": 5.43, "highest_NQR_line_MHz": 1.62}, "Al4": {"Vzz_1e21_V_per_m2": 4.38, "asymmetry": 0.0, "Vzz_axis": "along c", "isotope": "27Al", "quadrupole_coupling_size_MHz": 15.5, "highest_NQR_line_MHz": 4.66}, "Al5": {"Vzz_1e21_V_per_m2": -1.24, "asymmetry": 0.3, "Vzz_axis": "at 81° to its shortest bond (to Al)", "isotope": "27Al", "quadrupole_coupling_size_MHz": 4.41, "highest_NQR_line_MHz": 1.3}, "Al6": {"Vzz_1e21_V_per_m2": -0.78, "asymmetry": 0.1, "Vzz_axis": "towards a neighbouring Al", "isotope": "27Al", "quadrupole_coupling_size_MHz": 2.77, "highest_NQR_line_MHz": 0.828}}}, "structure": {"cell": {"a": 16.374, "b": 3.585, "c": 8.345, "beta": 102.07}, "sites": [["Mo", "4i", 0.0734, 0, 0.1788], ["Mo", "4i", 0.3048, 0, 0.272], ["Al", "4i", 0.0655, 0, 0.6776], ["Al", "4i", 0.1875, 0, 0.9698], ["Al", "4i", 0.1889, 0, 0.4798], ["Al", "4i", 0.3124, 0, 0.7795], ["Al", "4i", 0.4343, 0, 0.5798], ["Al", "4i", 0.4401, 0, 0.0842]], "relaxed_in": "r²SCAN", "starting_structure": "a calculated one from the Alexandria database"}, "ground_state": {"method": "r²SCAN", "program": "our DFT code", "energy_above_hull_meV_per_atom": 0, "magnetic_order": "none"}, "notes_on_the_results": {"notes": ["By Löwdin's projections, Al1's p orbital along the axis of Vzz holds 0.79 electrons, and the two across it 0.63 each on average; Al2's p orbital along the axis of Vzz holds 0.80 electrons, and the two across it 0.70 each on average; Al4's p orbital along the axis of Vzz holds 0.53 electrons, and the two across it 0.73 each on average. These counts move charge from anions to cations, so they compare only between sites with like neighbours, and to about 0.03 electron. In our tests an imbalance of under 0.2 electron followed the gradient poorly.", "At Mo1 and Mo2, a coarser mesh of k-points may change the gradient by up to a quarter, or by 0.04 × 10²¹ V/m² where it is small.", "Where the asymmetry is near 1, Vzz's sign and axis say little.", "The remaining notes are on the crystal's structure and ground state.", "An estimate puts this formula's other structure higher. It rests on a stored DFT result in VASP's r²SCAN, shifted by a fit to the scale of our DFT code's r²SCAN. Only the shift depends on a structure that a learned potential relaxed.", "The ground state's bands, in r²SCAN, touch or overlap only slightly, and that functional can close a real gap."]}, "run_times": {"this_property": ["Our DFT code, r²SCAN single point with electric field gradients, 2 runs (16 atoms): 11 s (450 k-points) and 14 s (864 k-points) on 16 vCPUs (AMD EPYC).", "Our DFT code, r²SCAN single point (16 atoms, 450 k-points): 13 s on 16 vCPUs (AMD EPYC).", "Together these used 10 vCPU-minutes."]}}